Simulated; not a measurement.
{"formula": "Fr4USe5", "space_group": "I4", "property": "relaxed structure and formation energy", "method": {"name": "r²SCAN+rVV10", "program": "dft", "known_error": "On compounds of Pa to Cm in our tests, with or without rVV10, it missed over 50 measured formation enthalpies by 0.07 to 0.08 eV per atom and 147 volumes by 2.2% on average."}, "notes": ["DFT took every step of the relaxation. No distortion of lower symmetry was looked for, except any that an order of spins or orbitals brings, so the crystal may be unstable against one.", "The values with spin–orbit coupling rest on a further run, with no atom moved. All the others leave it out. With Pa to Cm we haven't tested the coupling's effect on the formation energy against measurement, and it can differ much between functionals and between programs.", "The hull is built from a list of measured and predicted phases of these elements, in the same method. Most of those were relaxed by a learned potential and then loosely by DFT, which in a few left the potential's cell as it was.", "A label such as Se1 counts that element's sites, in the structure's order.", "Our list of phases has no other structure of this formula, so none was compared.", "Nearly all the compounds of Fr from which the hull is built are copies of like elements' compounds, so a missing competing phase is likelier than usual.", "Francium and uranium have no stable isotopes, so this crystal is radioactive.", "With spin–orbit coupling a gap in r²SCAN+rVV10 is usually too narrow, so it needn't be nearer the real one than the gap without."], "caution": "Some of these results are doubtful; see the notes after them.", "structure": {"cell": {"a": 10.83, "c": 7.027}, "sites": [["Fr", "8c", 0.075, 0.3142, 0], ["U", "2a", 0, 0, 0.4676], ["Se", "2a", 0, 0, 0.0941], ["Se", "8c", 0.0908, 0.2259, 0.5034]], "relaxed_in": "r²SCAN+rVV10", "before_relaxation": {"source": "a guess, made by putting other elements into another crystal's structure, with its cell estimated from like compounds, by learned potentials and a fit to DFT's volumes", "space_group": "I4", "cell": {"a": 11.209, "c": 7.334}, "sites": [["Fr", "8c", 0.0972, 0.2994, 0], ["U", "2a", 0, 0, 0.4638], ["Se", "2a", 0, 0, 0.1022], ["Se", "8c", 0.0755, 0.2283, 0.5019]]}}, "values": {"formation_energy_eV_per_atom": -1.292, "energy_above_hull_meV_per_atom": 34, "band_gap_eV": 0.85, "gap_is_direct": true, "least_direct_gap_eV": 0.85, "density_g_per_cm3": 6.15, "volume_Å3_per_atom": 41.2, "magnetic_order": "none", "formation_energy_with_spin_orbit_eV_per_atom": -1.315, "band_gap_with_spin_orbit_eV": 0.63, "least_direct_gap_with_spin_orbit_eV": 0.69, "dimensions_of_bonding": 3, "is_polar": true, "nearest_neighbours_Å": {"U–Se": 2.62, "Fr–Se": 3.56}, "neighbours": {"Fr": "6 Se at 3.56 to 3.92 Å", "U": "5 Se (1 at 2.62 and 4 at 2.65 Å) [USe₅ square pyramid]", "Se1": "1 U at 2.62 Å and 4 Fr at 3.56 Å", "Se2": "1 U at 2.65 Å and 5 Fr at 3.62 to 3.92 Å"}, "lowest_mixture_of_other_formulas": [{"formula": "Fr2USe3", "space_group": "Cmcm", "share_of_atoms": 0.6, "formation_energy_eV_per_atom": -1.477, "structure_is_by_analogy": true}, {"formula": "Fr2Se2", "space_group": "Pbam", "share_of_atoms": 0.4, "formation_energy_eV_per_atom": -1.098, "structure_is_by_analogy": true}], "energy_above_that_mixture_meV_per_atom": 34}, "notes_on_the_results": {"notes": ["The formation energy is relative to bcc Fr (a calculated form, as the solid has never been made), α-U and trigonal Se.", "No moments survive from a start with parallel spins.", "The band gap is direct, at the zone-boundary point k = (1, 0, 0). Here k is in the reciprocal axes of the conventional cell.", "Spin–orbit coupling changes the gap by at most a third, and on average narrows the direct gaps by under a third of the least one, so the bands are taken not to be inverted by it.", "At its size, the gap in r²SCAN+rVV10 is typically 20 to 40% too narrow, by our tests, and can be under half the real one."]}, "run_times": {"relaxation_and_ground_state": ["r²SCAN+rVV10 single point, 2 runs (10 atoms): 1.8 min (32 k-points) and 5.1 min (3×3×3 k-mesh, spin-polarised) on 4 vCPUs (Intel Xeon).", "r²SCAN+rVV10 single point (10 atoms, 192 k-points): 21 s on 16 vCPUs (AMD EPYC).", "r²SCAN+rVV10 relaxation, 2 runs (10 atoms): 50 s (96 k-points, 2 steps) and 91 s (45 k-points, 8 steps) on 16 vCPUs.", "r²SCAN+rVV10 single point with band energies (10 atoms, 48 k-points, bands at 62 k-points): 61 s on 16 vCPUs (Intel Xeon).", "r²SCAN+rVV10 single point with band energies (10 atoms, 48 k-points, bands at 3 k-points): 1.8 min on 4 vCPUs (Intel Xeon).", "r²SCAN+rVV10+SOC single point with band energies, 2 runs (10 atoms, 32 k-points): 50 s (bands at 7 k-points) and 10 min (with a search for the band edges over many further k-points) on 16 vCPUs.", "Together these used 4.5 vCPU-hours."]}}